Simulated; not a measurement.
{"material": "Cu(111) on HfC(001) (rock salt structure)", "family": "metal films on conducting carbides and nitrides", "design": {"metal": "Cu(111)", "substrate": "HfC(001)"}, "interface": "Cu(111) on HfC(001) (rock salt structure)", "metal_structure": "fcc", "model": "A clean film on a clean face, at 0 K. It is strained to a common cell with at least six of its atoms to a layer, and never to a smaller one or a multiple of that, even where the two lattices match, so it usually meets the face at many different sites. The work of adhesion is the work to part them, or twice the metal's surface energy if that is less. The contact angle follows from it by the Young–Dupré equation.", "method": "r²SCAN+rVV10 with PAW at 450 eV, in the DFT code. The learned potential PET-MAD searched for the face's reconstruction and the film's placing, and DFT relaxed the lowest that it found, with the ceramic's lower half held and the film's outer layers rigid. There is no dipole correction. Each material's crystal and surface energy, and an insulator's band edges, were calculated once beforehand, and aren't among this design's timed runs.", "check_against_measurements": {"summary": "The work of adhesion was compared with published wetting, mostly read at second hand (Samsonov 1980, Xiao 1996, Nicholas 1998, Frage 2002, and others). Nearly all is of liquid drops, whose works were divided by 0.78, the median ratio of the liquids' measured tensions to the calculated surface energies. Only six pairs on these crystals were scored, too few for a verdict. Changes between Ag, Cu, Co and Ni on TiN were 0.89 J/m² off, against 1.68 for predicting none. The one change of substrate was 2.7 J/m² off, against a single doubtful angle for Co on ZrN, so the least change is supported only for a change of metal. On TiN and TiC, Ag, Cu, Co and Sn came out 0.5 to 1.2 J/m² too high. Pairs that reacted in the laboratory or were disputed were left out, though some are allowed here, such as Co on TiC. The angle was not scored, and the height is unchecked. Those six are all on the rock salt structure. Two that were found later, Cu on Mo₂C and Ag on Ti₂SnC, were missed by 0.1 and 0.2 J/m². The second was calculated to wet fully, so its value is just twice silver's surface energy. The other structures are unchecked, as are films of Sb, Bi and compounds.", "properties": {"work of adhesion": {"bar": "missed, with an error in a change of 1.30 J/m² where at most 0.45 was allowed, on 4 independent changes where 8 were needed", "least_change_taken_as_resolved": "1.5 J/m²"}}}, "work_of_adhesion_J_per_m2": 2.44, "work_to_part_J_per_m2": 2.44, "work_to_part_before_sides_relax_J_per_m2": 2.78, "work_to_part_by_PET_MAD_J_per_m2": 1.86, "given_back_as_sides_relax_J_per_m2": {"film": 0.3, "ceramic": 0.04}, "contact_angle_degrees": 72, "metal_surface_energy_J_per_m2": 1.85, "ceramic_surface_energy_mean_of_both_faces_J_per_m2": 2.18, "first_layer_above_highest_ceramic_atom_angstrom": 2.15, "first_layer_to_nearest_ceramic_atom": {"Cu–C": {"least_angstrom": 2.05, "mean_angstrom": 2.57, "film_atoms": 12, "film_atoms_near_the_least": 6, "near_means_within_angstrom": 0.35}, "Cu–Hf": {"least_angstrom": 2.64, "mean_angstrom": 2.73, "film_atoms": 12, "film_atoms_near_the_least": 12, "near_means_within_angstrom": 0.35}}, "in_the_top_angstrom_of_a_cell_of_the_bare_face": "1 C and 1 Hf", "area_angstrom2": 64.3, "film_principal_strains": [0.0224, -0.0452], "angle_as_laid_between_film_shortest_in_plane_bond_and_face_shortest_repeat_degrees": 0.0, "k_mesh": [4, 3, 1], "structure_relaxed_by_PET_MAD": {"cell_angstrom": [[3.274, 6.548, 0.0], [-6.548, 6.548, 0.0], [0.0, 0.0, 26.473]], "elements": ["C", "C", "C", "C", "C", "C", "Hf", "Hf", "Hf", "Hf", "Hf", "Hf", "C", "C", "C", "C", "C", "C", "Hf", "Hf", "Hf", "Hf", "Hf", "Hf", "C", "C", "C", "C", "C", "C", "Hf", "Hf", "Hf", "Hf", "Hf", "Hf", "C", "C", "C", "C", "C", "C", "Hf", "Hf", "Hf", "Hf", "Hf", "Hf", "Cu", "Cu", "Cu", "Cu", "Cu", "Cu", "Cu", "Cu", "Cu", "Cu", "Cu", "Cu", "Cu", "Cu", "Cu", "Cu", "Cu", "Cu", "Cu", "Cu", "Cu", "Cu", "Cu", "Cu", "Cu", "Cu", "Cu", "Cu", "Cu", "Cu", "Cu", "Cu", "Cu", "Cu", "Cu", "Cu", "Cu", "Cu", "Cu", "Cu", "Cu", "Cu", "Cu", "Cu", "Cu", "Cu", "Cu", "Cu"], "positions_angstrom": [[-1.637, 4.911, 5.5], [-1.637, 8.185, 5.5], [-1.637, 11.459, 5.5], [-4.911, 8.185, 5.5], [1.637, 4.911, 5.5], [1.637, 8.185, 5.5], [-3.274, 3.274, 5.581], [-3.274, 6.548, 5.581], [-3.274, 9.822, 5.581], [0.0, 0.0, 5.581], [-0.0, 3.274, 5.581], [-0.0, 6.548, 5.581], [-3.274, 3.274, 7.819], [-3.274, 6.548, 7.819], [-3.274, 9.822, 7.819], [0.0, 0.0, 7.819], [-0.0, 3.274, 7.819], [-0.0, 6.548, 7.819], [-1.637, 4.911, 7.819], [-1.637, 8.185, 7.819], [-4.911, 4.911, 7.819], [-4.911, 8.185, 7.819], [1.637, 4.911, 7.819], [-1.637, 1.637, 7.819], [-1.646, 4.908, 10.164], [-1.636, 8.19, 10.134], [-4.904, 4.911, 10.169], [-4.908, 8.174, 10.127], [1.64, 4.914, 10.155], [-1.64, 1.642, 10.119], [-3.271, 3.284, 10.101], [-3.267, 6.544, 10.108], [-3.274, 9.83, 10.123], [-0.002, -0.005, 10.111], [0.004, 3.286, 10.12], [0.001, 6.545, 10.119], [0.004, 9.824, 12.595], [-3.259, 6.551, 12.543], [-3.288, 9.814, 12.453], [3.259, 6.556, 12.503], [0.013, 3.263, 12.425], [0.003, 6.569, 12.431], [-1.635, 4.922, 12.407], [-1.629, 8.193, 12.335], [-4.911, 4.916, 12.395], [-4.911, 8.169, 12.322], [1.639, 4.916, 12.402], [-1.63, 1.645, 12.31], [0.859, 13.653, 14.658], [2.296, 11.491, 15.009], [3.536, 9.429, 14.429], [-1.524, 13.708, 14.843], [-0.179, 11.529, 14.801], [1.063, 9.381, 14.642], [2.635, 7.041, 14.544], [-2.655, 11.529, 14.936], [1.983, 15.914, 14.754], [3.369, 13.57, 14.449], [4.724, 11.477, 15.06], [-0.435, 15.977, 14.466], [0.694, 15.128, 16.731], [2.063, 12.997, 16.845], [3.46, 10.74, 16.955], [-1.754, 15.195, 16.717], [-0.376, 12.951, 16.882], [0.992, 10.742, 16.883], [2.356, 8.597, 16.635], [-2.854, 13.002, 16.875], [-1.434, 10.75, 16.88], [-0.095, 8.566, 16.784], [4.512, 13.017, 16.838], [-0.596, 17.293, 16.935], [0.55, 16.552, 18.917], [1.914, 14.369, 18.917], [3.278, 12.187, 18.917], [4.643, 10.004, 18.917], [-0.541, 14.369, 18.917], [0.823, 12.187, 18.917], [2.187, 10.004, 18.917], [3.551, 7.821, 18.917], [-1.633, 12.187, 18.917], [-0.268, 10.004, 18.917], [1.096, 7.821, 18.917], [2.46, 5.638, 18.917], [0.732, 13.642, 20.973], [2.096, 11.459, 20.973], [3.46, 9.276, 20.973], [-1.724, 13.642, 20.973], [-0.36, 11.459, 20.973], [1.005, 9.276, 20.973], [2.369, 7.094, 20.973], [-2.815, 11.459, 20.973], [1.823, 15.824, 20.973], [3.188, 13.642, 20.973], [4.552, 11.459, 20.973], [-0.632, 15.824, 20.973]]}, "structure_relaxed_by_DFT": {"cell_angstrom": [[3.274, 6.548, 0.0], [-6.548, 6.548, 0.0], [0.0, 0.0, 26.473]], "elements": ["C", "C", "C", "C", "C", "C", "Hf", "Hf", "Hf", "Hf", "Hf", "Hf", "C", "C", "C", "C", "C", "C", "Hf", "Hf", "Hf", "Hf", "Hf", "Hf", "C", "C", "C", "C", "C", "C", "Hf", "Hf", "Hf", "Hf", "Hf", "Hf", "C", "C", "C", "C", "C", "C", "Hf", "Hf", "Hf", "Hf", "Hf", "Hf", "Cu", "Cu", "Cu", "Cu", "Cu", "Cu", "Cu", "Cu", "Cu", "Cu", "Cu", "Cu", "Cu", "Cu", "Cu", "Cu", "Cu", "Cu", "Cu", "Cu", "Cu", "Cu", "Cu", "Cu", "Cu", "Cu", "Cu", "Cu", "Cu", "Cu", "Cu", "Cu", "Cu", "Cu", "Cu", "Cu", "Cu", "Cu", "Cu", "Cu", "Cu", "Cu", "Cu", "Cu", "Cu", "Cu", "Cu", "Cu"], "positions_angstrom": [[-1.637, 4.911, 5.5], [-1.637, 8.185, 5.5], [-1.637, 11.459, 5.5], [-4.911, 8.185, 5.5], [1.637, 4.911, 5.5], [1.637, 8.185, 5.5], [-3.274, 3.274, 5.581], [-3.274, 6.548, 5.581], [-3.274, 9.822, 5.581], [0.0, 0.0, 5.581], [0.0, 3.274, 5.581], [0.0, 6.548, 5.581], [-3.274, 3.274, 7.819], [-3.274, 6.548, 7.819], [-3.274, 9.822, 7.819], [0.0, 0.0, 7.819], [0.0, 3.274, 7.819], [0.0, 6.548, 7.819], [-1.637, 4.911, 7.819], [-1.637, 8.185, 7.819], [-4.911, 4.911, 7.819], [-4.911, 8.185, 7.819], [1.637, 4.911, 7.819], [-1.637, 1.637, 7.819], [-1.642, 4.914, 10.146], [-1.638, 8.188, 10.122], [-4.908, 4.913, 10.148], [-4.907, 8.178, 10.115], [1.639, 4.913, 10.141], [-1.639, 1.642, 10.105], [-3.272, 3.285, 10.095], [-3.273, 6.542, 10.098], [-3.276, 9.826, 10.11], [-0.002, -0.008, 10.099], [0.0, 3.281, 10.108], [-0.0, 6.548, 10.11], [0.006, 9.823, 12.541], [-3.266, 6.55, 12.539], [-3.286, 9.812, 12.444], [3.262, 6.556, 12.475], [0.006, 3.264, 12.41], [0.003, 6.571, 12.421], [-1.638, 4.919, 12.403], [-1.63, 8.194, 12.333], [-4.914, 4.91, 12.391], [-4.922, 8.173, 12.319], [1.637, 4.913, 12.402], [-1.633, 1.644, 12.305], [0.868, 13.638, 14.644], [2.301, 11.492, 14.984], [3.521, 9.42, 14.412], [-1.513, 13.666, 14.8], [-0.18, 11.525, 14.785], [1.047, 9.396, 14.62], [2.646, 7.028, 14.524], [-2.667, 11.512, 14.908], [1.971, 15.924, 14.74], [3.379, 13.571, 14.441], [4.721, 11.465, 15.032], [-0.438, 15.957, 14.456], [0.698, 15.13, 16.714], [2.063, 12.996, 16.809], [3.462, 10.735, 16.918], [-1.753, 15.189, 16.65], [-0.378, 12.952, 16.849], [0.996, 10.744, 16.845], [2.353, 8.593, 16.606], [-2.848, 12.994, 16.84], [-1.435, 10.755, 16.837], [-0.096, 8.567, 16.747], [4.518, 13.011, 16.795], [-0.603, 17.29, 16.897], [0.547, 16.549, 18.866], [1.911, 14.366, 18.866], [3.276, 12.183, 18.866], [4.64, 10.0, 18.866], [-0.544, 14.366, 18.866], [0.82, 12.183, 18.866], [2.184, 10.0, 18.866], [3.548, 7.818, 18.866], [-1.636, 12.183, 18.866], [-0.271, 10.0, 18.866], [1.093, 7.818, 18.866], [2.457, 5.635, 18.866], [0.729, 13.638, 20.922], [2.093, 11.456, 20.922], [3.457, 9.273, 20.922], [-1.726, 13.638, 20.922], [-0.362, 11.456, 20.922], [1.002, 9.273, 20.922], [2.366, 7.09, 20.922], [-2.818, 11.456, 20.922], [1.82, 15.821, 20.922], [3.185, 13.638, 20.922], [4.549, 11.456, 20.922], [-0.635, 15.821, 20.922]]}, "run_times": ["search of a film's placings with PET-MAD (96 atoms): 38 s on 16 vCPUs (Intel Xeon).", "r²SCAN+rVV10 relaxation of a slab, 5 runs (48 to 96 atoms): 32 to 298 s each on 16 vCPUs (AMD EPYC)."]}